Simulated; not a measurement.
{"formula": "SrCaF4", "space_group": "R-3m", "property": "point defect", "of": {"defect": "La on Ca's site"}, "method": {"name": "HSE06 supercell at one k-point, with the atoms held where r²SCAN left them after a search in PBEsol, and corrected for its size", "program": "VASP 6.6.1, with our DFT code for the band gap and the permittivities, and pydefect 0.10.1 for the correction"}, "notes": ["Charges from +1 to −1 were calculated, in a supercell of 66 atoms whose images lie 10.5 Å apart. There, at one mean-value k-point, away from Γ, VASP relaxed 13 defect structures with PBEsol, and then, with r²SCAN, the best at each charge that the defect held. A relaxation stops, often at its first step in the second functional, once it is predicted to gain under 4 meV more in the first or 8 meV in the second, and that gain is counted. One that runs out of steps may have up to 50 meV left. The size correction (after Kumagai and Oba) uses a static permittivity of 6.8 to 7.6 by axis.", "Where La has a partly filled d or f shell, its levels are less sure, since its structures and spins come from semilocal functionals, and a hybrid too can misplace such a shell.", "Only the nearest neighbours are listed, so longer bonds may be left out.", "The remaining notes are on the crystal's structure and ground state.", "The gap of a halide in r²SCAN is typically 25 to 35% too narrow, by our tests."], "caution": "Some of these results are doubtful; see the notes after them.", "structure": {"cell": {"a": 3.979, "c": 19.408}, "sites": [["Sr", "3a", 0, 0, 0], ["Ca", "3b", 0, 0, 0.5], ["F", "6c", 0, 0, 0.1292], ["F", "6c", 0, 0, 0.3794]], "relaxed_in": "r²SCAN", "starting_structure": "a calculated one from the Alexandria database"}, "values": {"host_band_gap_eV": 9.04, "stable_charges": null, "transition_levels": [{"charges": "+1/0", "above_valence_band_eV": null, "below_conduction_band_eV": null}]}, "ground_state": {"method": "r²SCAN", "program": "our DFT code", "energy_above_hull_meV_per_atom": 15, "magnetic_order": "none"}, "notes_on_the_results": {"notes": ["VASP then ran HSE06 on two of the defect's structures and on the perfect cell, with the atoms held. Those are the states that were stable in r²SCAN or might become so, with any other spin that lay lowest in PBEsol but that neither of the two could hold, and the hybrid hasn't tested any other charge. The valence-band top is the perfect cell's highest level, moved by r²SCAN's step from its k-point to the true top, and the gap of 9.0 eV is HSE06's by our DFT code.", "The study in r²SCAN has these doubts. At a charge of 0 the electron settles on La, whose empty 4f levels r²SCAN puts too low, so that charge's energy and levels aren't settled. The hybrid ran only on its structures, so a level beside a charge of 0 isn't settled here either.", "As the Fermi level rises through the gap, the defect's charge seems to go from +1 to 0. (+1/0) isn't settled: at a charge of 0, the study in r²SCAN, with self-interaction taken out, traps its electron, and the hybrid binds it less than that study does, and by under 0.6 eV if at all, on a structure from that study. It isn't known whether the defect can turn negative.", "Counting from the valence-band top, the study from r²SCAN's energies, in the same gap, has (+1/0) at 6.56 eV. That study's energy at a charge of 0 isn't plain r²SCAN's, whose self-interaction tends to spread a carrier. The trapped electron's energy is taken from its orbital, as calculated in the same structure without that carrier. Not all of that study's levels are settled.", "At a charge of +1, it has 8 F at 2.41 Å, where Ca had 8 F at 2.34 to 2.41 Å.", "With self-interaction taken out, the study in r²SCAN traps an electron 2.48 eV from the conduction-band bottom, at a charge of 0. Methods can differ by half an eV or more on such a carrier, even on one structure.", "These further numbers aren't settled. A state at a charge of 0 isn't counted, since a carrier is bound less than in r²SCAN with its self-interaction taken out. If it is counted, then by HSE06's own states, at +1 and 0, (+1/0) lies 0.18 eV below the conduction-band bottom.", "No starting structure put a second electron into the first one's distortion, so a state with two may lie lower than any here, which would deepen its level or add one.", "HSE06 often makes so wide a gap too narrow, by a few tenths of an eV or, in the widest, by over 2 eV, so levels may lie further from one edge or both than is given, and one just inside the true gap may be missed.", "Another form of this crystal is 1 meV per atom lower, so this one may be unstable to a distortion that this supercell can't hold."], "on_the_method": {"known_error": "Twenty donors' levels were 0.13 eV from measured ones on average, but the eight deeper than 0.1 eV were 0.3 off and the worst 1.2."}}, "run_times": {"this_property": ["Our DFT code, r²SCAN single point (6 atoms, 108 k-points): 5 s on 4 vCPUs (Intel Xeon).", "Our DFT code, HSE06 single point with band energies (6 atoms, 64 k-points, bands at 1 k-point): 9 s on 16 vCPUs (AMD EPYC).", "Our DFT code, r²SCAN single point with band energies (6 atoms, 256 k-points, bands at 4 k-points): 8 s on 4 vCPUs (Intel Xeon).", "Our DFT code, r²SCAN DFPT Γ-point phonons, permittivity and Born charges with their ground state (6 atoms, 108 k-points, further k-points of its own for the field's response): 30 s on 4 vCPUs (Intel Xeon).", "pydefect, finite-size charge corrections, 19 runs: 2 to 3 s each on 4 vCPUs (AMD EPYC), summing to 49 s.", "Its runs, timed or not, include those on the perfect crystal, and the semilocal search for the defect's structures."]}}